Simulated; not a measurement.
{"formula": "AlN", "space_group": "F-43m", "property": "relaxed structure and ground state", "method": {"name": "r²SCAN0", "program": "dft", "in_general": "The crystal is relaxed with density functional theory in a plane-wave PAW code, using r²SCAN0, a hybrid of r²SCAN with a quarter of exact exchange, with spin. DFT starts from a learned potential's guess (PET-MAD or PET-OMat) where that lies near the starting structure, and from the starting structure too where the guess goes far. A few collinear magnetic orders are tried wherever a moment survives, and the relaxation keeps the starting symmetry unless such an order lowers it. All this is at 0 K, for perfectly ordered crystals, without zero-point energy, spin–orbit coupling, a Hubbard U or long-range dispersion forces. Here r²SCAN relaxes each crystal first and searches its magnetic orders. r²SCAN0 then relaxes it again on a coarser k-mesh, and its energy is corrected to the usual mesh by the change that r²SCAN shows between the two. In HSE06, where we tested it, that leaves an error of about 2 meV per atom in an insulator, and up to 20 in a metal. Where both functionals give a crystal no moments and a gap of over 0.15 eV, and r²SCAN shows that the coarser mesh displaces its structure, that is corrected in the same way."}, "structure": {"cell": {"a": 4.347}, "sites": [["Al", "4a", 0, 0, 0], ["N", "4c", 0.25, 0.25, 0.25]], "relaxed_in": "r²SCAN0", "starting_structure": "a calculated one from the Materials Cloud three-dimensional crystals database, as copied in the data set Massive Atomic Diversity", "before_relaxation": {"space_group": "F-43m", "cell": {"a": 4.378}, "sites": [["Al", "4a", 0, 0, 0], ["N", "4c", 0.25, 0.25, 0.25]]}}, "values": {"volume_Å3_per_atom": 10.27, "density_g_per_cm3": 3.31, "formation_energy_eV_per_atom": -1.667, "band_gap_eV": 5.72, "least_direct_gap_eV": 6.86, "magnetic_order": "none"}, "notes_on_the_results": {"notes": ["Relaxed AlN: space group F-43m, 2 atoms in the primitive cell, 10.27 Å³ per atom, 3.31 g/cm³", "Neighbours: Al has 4 N at 1.88 Å [AlN₄ tetrahedron]. N has 4 Al at 1.88 Å. The shortest Al–Al distance is 3.07 Å.", "Formation energy: −1.667 eV per atom, from fcc Al (space group Fm-3m) and N₂ molecules.", "Magnetism: no moments.", "r²SCAN had relaxed the crystal to 10.43 Å³ per atom.", "Band gap (r²SCAN0): 5.72 eV, indirect, from Γ to X. The least direct gap is 6.86 eV, at Γ. On this structure r²SCAN's gap is 3.95 eV, and its least direct gap is 4.99 eV."]}, "run_times": {"this_calculation": ["r²SCAN single point, 4 runs (2 atoms): from 1 s (5×5×5 k-mesh) to 3 s (432 k-points, spin-polarised) on 4 vCPUs, summing to 8 s.", "r²SCAN relaxation (2 atoms, 432 k-points, 4 steps): 4 s on 4 vCPUs (Intel Xeon).", "r²SCAN0 relaxation (2 atoms, 5×5×5 k-mesh, 4 steps): 4 s on 16 vCPUs (Intel Xeon).", "r²SCAN single point with band energies, 2 runs (2 atoms, 432 k-points): 1 s (bands at 108 k-points) and 1 s (bands at 12 k-points) on 4 vCPUs (Intel Xeon).", "r²SCAN0 single point with band energies, 2 runs (2 atoms, 6×6×6 k-mesh, bands at 1 k-point): 2 s each on 16 vCPUs.", "Together these used 3.1 vCPU-minutes."]}}